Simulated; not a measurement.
{"formula": "Rb3VBr7", "space_group": "Cm", "property": "band gap", "method": {"name": "HSE06, without phonons or spin–orbit coupling", "program": "dft", "known_error": "In our tests on 44 magnetic insulators of 3d metals, HSE06 missed the measured gap, mostly an edge of absorption, by 0.7 eV on average, and was usually too wide."}, "notes": ["HSE06 can hold up moments and open a false gap in a compound that is really a metal, as many with one d electron or a mixed valence are.", "Coordinates of k are in the reciprocal axes of the conventional cell.", "The remaining notes are on the crystal's structure and ground state.", "r²SCAN+U+rVV10 can choose the wrong magnetic order, or give one to a crystal that really has none.", "A U can give moments to a compound with one d electron that really has none, as it does the metal SrVO₃, and VO₂, whose ions really pair."], "caution": "The crystal's structure or ground state is in some doubt; see the notes after the results.", "values": {"band_gap_eV": 1.53, "gap_type": "direct", "valence_top_at": "zone-boundary point k = (0, 0, 0.5)", "conduction_bottom_at": "zone-boundary point k = (0, 0, 0.5)", "least_direct_gap_eV": 1.53, "sizes_of_the_largest_moments_within_atomic_spheres_μB": {"V": 1.06}}, "structure": {"cell": {"a": 9.245, "b": 10.011, "c": 8.765, "beta": 107.96}, "sites": [["Rb", "2a", 0, 0, 0], ["Rb", "4b", 0.0724, 0.2673, 0.5384], ["V", "2a", 0.4899, 0, 0.0543], ["Br", "2a", 0.3606, 0, 0.2772], ["Br", "2a", 0.6099, 0, 0.8366], ["Br", "2a", 0.8749, 0, 0.5949], ["Br", "4b", 0.1648, 0.3249, 0.197], ["Br", "4b", 0.3092, 0.1736, 0.9038]], "relaxed_in": "r²SCAN+U+rVV10 (U = 1 eV on V)", "starting_structure": "a calculated one from the Alexandria database"}, "ground_state": {"method": "r²SCAN+U+rVV10", "program": "dft", "energy_above_hull_meV_per_atom": 88, "band_gap_eV": 0.7, "magnetic_order": "ferromagnetic", "kind_of_order_is_decided_in_this_method": false}, "notes_on_the_results": {"notes": ["Both edges belong to the majority spin.", "The remaining notes are on the crystal's structure and ground state.", "The magnetic order is undecided, since the lowest states are too close to rank with confidence."]}, "run_times": {"this_property": ["HSE06 single point with band energies (11 atoms, 18 k-points, bands at 5 k-points, spin-polarised): 25 s on 16 vCPUs (AMD EPYC)."]}}